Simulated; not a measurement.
{"formula": "MgMn3O7", "space_group": "R-3", "property": "band gap", "method": {"name": "HSE06, without phonons or spin–orbit coupling", "program": "dft", "known_error": "In our tests on 44 magnetic insulators of 3d metals, HSE06 missed the measured gap, mostly an edge of absorption, by 0.7 eV on average, and was usually too wide."}, "notes": ["The least direct gap is taken within one spin.", "HSE06's band edges were sought on its k-mesh, at points where the ground state's bands lie at or near their edges, and where its own levels pointed to a narrower gap. So a place that symmetry doesn't fix is usually taken from those bands, and is only rough.", "Excitations within a partly filled d shell can absorb light far below this gap.", "Coordinates of k are in the reciprocal axes of the conventional cell.", "The remaining notes are on the crystal's structure and ground state.", "r²SCAN+U can choose the wrong magnetic order, or give one to a crystal that really has none."], "structure": {"cell": {"a": 7.538, "c": 14.556}, "sites": [["Mg", "6c", 0, 0, 0.1299], ["Mn", "18f", 0.0502, 0.2449, 0.6649], ["O", "6c", 0, 0, 0.2664], ["O", "18f", 0.045, 0.2391, 0.3996], ["O", "18f", 0.0537, 0.258, 0.9291]], "relaxed_in": "r²SCAN+U (U = 1.7 eV on Mn)", "starting_structure": "a guess, made by putting other elements into another crystal's structure, and relaxing or resizing it with learned potentials"}, "values": {"band_gap_eV": 3.62, "gap_type": "indirect", "valence_top_at": "zone-boundary point k = (0, 0.5, 1)", "conduction_bottom_at": "near k = (0.3, 0.11, 0.02)", "least_direct_gap_eV": 3.76, "least_direct_gap_at": "near k = (0.44, −0.3, 0.15)", "sizes_of_the_largest_moments_within_atomic_spheres_μB": {"Mn": 2.62}}, "ground_state": {"method": "r²SCAN+U", "program": "dft", "energy_above_hull_meV_per_atom": 33, "band_gap_eV": 2.32, "magnetic_order": "ferromagnetic"}, "notes_on_the_results": {"notes": ["Both edges belong to the majority spin."]}, "run_times": {"this_property": ["HSE06 single point with band energies (22 atoms, 50 k-points, bands at 4 k-points, spin-polarised): 71 s on 16 vCPUs (AMD EPYC)."]}}